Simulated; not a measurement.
{"title": "H• breaking the last Ge–Ge back bond of (*Ge)GeH₃, on Ge(100)-(2×1), with one H on each dimer atom (after 2 H₂)", "sort": "a radical's attack on the last back bond", "process": "chemical etching, by neutral molecules or atoms in a vacuum, with no ions, light or solvent", "equation": "(*Ge)GeH₃ + H(g) → *Ge• + GeH₄(g)", "notation": "A star marks an atom that is bound to the rest of the solid, a dot a dangling bond, and (g) one molecule or atom in the gas.", "surface": "Ge(100)-(2×1), with one H on each dimer atom. The surface had already been through (*Ge)₂(*GeH)GeH + H₂(g) → (*Ge)₂GeH₂ + *GeH₂. Then came (*Ge)₂GeH₂ + H₂(g) → (*Ge)GeH₃ + *GeH. Each earlier step gave the lowest such product that a search found, whatever its barrier.", "molecules": ["H, hydrogen atom"], "series": [{"series": "A radical breaks one of a surface atom's bonds (the etchant: H; the atom's end groups: H₃; the atom's bonds to the solid: 1; the atom that the radical attacks: the reacting one; the earlier steps: 2 × H₂; the kind of bond: one to the solid)", "what_changes": "the surface and its site", "here": "Ge(100)-(2×1), with one H on each dimer atom; site 1; (*Ge)GeH₃; bond to *Ge (a back bond)"}, {"series": "A radical breaks one of a surface atom's bonds (the etchant: H; the surface: Ge(100)-(2×1), with one H on each dimer atom; the site: 1; the atom's end groups at first: H; the atom that the radical attacks: the reacting one; the kind of bond: one to the solid; the earlier steps' gas: H₂)", "what_changes": "the number of earlier steps on that atom, and where an atom has unlike bonds the one that breaks", "here": "2, (*Ge)GeH₃, bond to *Ge (a back bond)"}], "method": {"slab": "The slab was cut from the bulk crystal, with 7 atomic layers and an H-capped back. The lowest 2 layers and their H are held. For this record DFT relaxed all but the 32 held atoms of the slab's 84 (Ge₅₆H₂₈), in a periodic cell of 11.31 by 11.31 Å at 90° (1.28 nm²) that is 25 Å high. The cell's sides and the held atoms' places were set beforehand, with our DFT code, another plane-wave PAW code.", "dft": "Plane-wave PAW DFT in VASP 6.6.1, with a cutoff of 500 eV, a 2×2 mesh of k-points shifted from Γ by 0.5 and 0.5 of a step, Gaussian smearing of 0.01 eV and a dipole correction. Each gas is one molecule in a box, at the same cutoff. The PAW datasets are VASP's Ge_GW, Ge_d and H_GW, whose projectors are applied in real space on slabs. Of an element's two, the one with the d shell as valence is for its atoms in the bonds that the search named, those that leave, those bound to N, O or F before the step, and a gas's. Structures were converged on r²SCAN+rVV10's own forces, to 0.045 eV/Å unless a doubt says otherwise, by our optimiser, in which a learned potential only chooses the next point. Each energy is then a single point from a fresh start, with its total moment held at a whole number. Where a closed shell on a slab had orbitals that polarise easily, or a narrow gap, a start with opposed moments was tried too, and a triplet if that won, if the gap was narrow or, in r²SCAN+rVV10, if one atom had filled and empty levels close together. A molecule with a small gap was tried at other total moments. Other methods began from r²SCAN+rVV10's moments, and on a slab kept an open shell's total. The lowest state is given, and that search can miss a lower one. The values in HSE06-D3(BJ), rev-vdW-DF2 and RPBE are such single points on r²SCAN+rVV10's structures, and not those methods' own minima or saddles. RPBE has no dispersion term, so can put a state that dispersion binds, as it does a large adsorbed molecule, far too high. Short launches in RPBE start each run, seed its spins, and print the charges of r²SCAN+rVV10's orbitals, which they then hold still. Their energies and forces, of which VASP can warn, aren't used. HSE06's exact exchange is on VASP's coarser grid (PRECFOCK = Fast), which by an estimate puts about 1% of such cases off by 0.02 to 0.05 eV, or over 10% of a small value.", "search": "Paths were searched with the potential PET-MAD (PET-MAD-S 1.6, learned from r²SCAN without spin), with D3(BJ) added. From 1 choice of reacting atoms it relaxed 80 poses with the bonds half made, tried to climb from 4 of them to saddles, and drove the bonds from 10 other starts, and found 10 paths, repeats included. One of the lowest paths was then tried in DFT. A lower path, or another reaction altogether, may exist. Any barrier between the gas and the path's start wasn't searched for in DFT. Beside those counts, a second search from 24 new starts, with another learned potential, offered DFT one further path. Paths that begin after some other reaction were refused. The lowest product was also sought by a second search, from new starts.", "zero_point_terms": "They are harmonic, from the vibrations of 10 atoms at and around the reacting bonds, with all the others held. DFT's are from central differences of 0.03 Å, which soften the turning of an X–H, so that a free H₂'s or HF's reads up to about 200i cm⁻¹. "}, "known_errors": ["For five abstractions of H from silanes and germane by H or Br atoms in the gas, whose measured activation energies are 0.03 to 0.22 eV, r²SCAN+rVV10 and HSE06-D3(BJ) gave no barrier, and CCSD(T) on r²SCAN+rVV10's paths was 67% too low, so all missed our mark. The highest step of one atom's removal didn't predict the measured activation energies of eight whole etches of Si and SiO₂, and missed our mark. Three of those, all by halogens or their atoms, had a stage for which no path to a stable product was found, and the other five were off by 0.8 eV on average (about 80%). These checks, and any counts of repeated searches, are from calculations in our DFT code, another code. The quickest 26 of 28 steps that were searched afresh in both codes had the same sort of outcome, though in one a search found only a part of the path. Their r²SCAN+rVV10 barriers and other energies differed by a mean 0.018 eV (under 2%), and by at most 0.05 eV but for two reaction energies (0.13 and 0.28 eV), whose searches probably found different products. The other 2 weren't compared.", "In a random 44 steps with a whole barrier, a harder search from another seed moved that by a mean 0.04 eV (3%), and lowered no highest saddle by over 0.05 eV, but in two it found only a barrier 0.3 or 0.5 eV (5 or 48%) higher. Of eight with a partial or stray path, it lowered one by 1.05 eV (75% of those barriers' mean). Of 11 with no barrier, it gave a saddle in one. ", "Energies are electronic ones, extrapolated to no smearing, with no zero-point, thermal or entropy terms and no spin–orbit coupling. They hold for this slab and coverage, and the slab's size wasn't varied for this case.", "A surface that earlier steps prepared may not be in its lowest form. ", "The earlier steps leave the group in a pit, where its neighbours' new atoms can press on it, and its leaving relieves that strain. "], "doubts": ["Semilocal DFT spreads an unpaired electron too widely, which usually lowers a radical's barriers, and can remove them."], "reacting_bonds": {"mechanism_searched": "The radical binds to the reacting Ge atom, and the bond parts. An attack on the bond's other atom is another step.", "site_and_mechanism": "directly", "bonds_to_form": ["Ge49–H85"], "bonds_to_break": ["Ge49–Ge41"]}, "outcome": "No barrier was found along this path. DFT followed it downhill to the reacted state. It starts 0.04 eV below the reactants apart, with the gas's nearest atom 2.7 Å from one of the surface's. The step's largest rise is from the path's end to the products apart.", "values": [{"quantity": "barrier from the path's start to its end", "definition": "No saddle was found, in r²SCAN+rVV10. The other methods didn't test that.", "eV": {"r²SCAN+rVV10": 0.0}}, {"quantity": "largest rise", "definition": "Each method's own largest rise from one state to a later one, between the reactants and the products, among the states that it calculated. In r²SCAN+rVV10 it's from the path's end to the products apart.", "eV": {"r²SCAN+rVV10": 0.26, "HSE06-D3(BJ)": 0.37, "rev-vdW-DF2": 0.27, "RPBE": 0.0}, "agreement": "The slab's 3 methods with dispersion span 0.11 eV, or 42% of r²SCAN+rVV10's value.", "zero_point_term_to_add_eV": {"r²SCAN+rVV10": -0.02}}, {"quantity": "reaction energy", "definition": "The energy of the products apart less that of the reactants apart. It's negative where the step releases energy. The surface after was relaxed from this path's end, and may not be in its lowest form.", "eV": {"r²SCAN+rVV10": -1.4, "HSE06-D3(BJ)": -1.18, "rev-vdW-DF2": -1.58, "RPBE": -2.06}, "agreement": "The slab's 3 methods with dispersion agree on the sign, and span 0.40 eV, or 29% of r²SCAN+rVV10's value. RPBE, without dispersion, has the same sign as r²SCAN+rVV10.", "zero_point_term_to_add_eV": {"r²SCAN+rVV10": 0.16}}, {"quantity": "reaction energy before anything leaves", "definition": "The energy of the path's end less that of the reactants apart.", "eV": {"r²SCAN+rVV10": -1.67, "HSE06-D3(BJ)": -1.56, "rev-vdW-DF2": -1.85, "RPBE": -1.89}, "agreement": "The slab's 3 methods with dispersion agree on the sign, and span 0.29 eV, or 17% of r²SCAN+rVV10's value. RPBE, without dispersion, has the same sign as r²SCAN+rVV10.", "zero_point_term_to_add_eV": {"r²SCAN+rVV10": 0.18}}, {"quantity": "desorption energy of what leaves", "definition": "The energy of the products apart less that of the path's end. It includes the surface's relaxation afterwards, and no barrier to it was searched for.", "eV": {"r²SCAN+rVV10": 0.26, "HSE06-D3(BJ)": 0.37, "rev-vdW-DF2": 0.27, "RPBE": -0.17}, "agreement": "The slab's 3 methods with dispersion agree on the sign, and span 0.11 eV, or 42% of r²SCAN+rVV10's value. RPBE, without dispersion, has the opposite sign to r²SCAN+rVV10.", "zero_point_term_to_add_eV": {"r²SCAN+rVV10": -0.02}}], "notes": ["A separate search over sites and conformers found no product of this equation alone that lies more than 0.05 eV below this path's."], "states": {"about": "All of these are r²SCAN+rVV10's, unless a key names another method. An atom's number is its place in the cell, and a bonded neighbour is any atom within about 1.3 times the sum of the covalent radii, which at a saddle can be a mere contact. Energies count from the surface before the step, with any arriving gas far away. Stiff vibrations are the harmonic ones above 1300 cm⁻¹, of the atoms around the reacting bonds alone. An atom's moment is that within its Voronoi cell. A slab's gap and edges are those of the whole thin slab at its k-points, surface states and underside included, so they aren't the material's own. Those points omit Γ, so they can overstate even the slab's gap, and serve only to compare states. Where a molecule has no bound empty level, its LUMO is a state of its box. The dipole is the whole cell's, and is positive where its positive end is on top. Bader's charges are left out where their basins were doubtful, and on a slab with covalent bonds between like atoms, where their signs can mislead. Hirshfeld's are on another scale, and are usually several times smaller. ", "in_order": [{"state": "the surface before the step", "is": "a minimum", "lengths_Å": {"Ge49–Ge41": 2.44}, "stiff_vibrations_per_cm": [2069, 2077, 2104, 2129], "bonded_neighbours_Å": {"Ge41": "Ge56 2.44, Ge49 2.44, Ge33 2.46, Ge36 2.49", "Ge49": "H81 1.53, H83 1.53, H73 1.54, Ge41 2.44"}, "hirshfeld_charges_e": {"Ge41": 0.01, "Ge49": 0.17}, "gap_eV": {"r²SCAN+rVV10": 1.49, "HSE06-D3(BJ)": 1.86}, "band_edges_from_the_vacuum_eV": {"r²SCAN+rVV10": {"highest_filled": -4.96, "lowest_empty": -3.47}, "HSE06-D3(BJ)": {"highest_filled": -5.15, "lowest_empty": -3.3}}, "dipole_e_Å": -0.04}, {"state": "the arriving gas", "is": "an atom of H", "bonded_neighbours_Å": {"H85": "none"}, "hirshfeld_charges_e": {"H85": 0.0}, "moments_muB": {"molecule": 1.0, "H85": 1.0}}, {"state": "the path's start", "is": "no minimum, but the point from which DFT's free relaxation began, as the potential's search placed it", "energy_eV": -0.04, "lengths_Å": {"Ge49–H85": 3.25, "Ge49–Ge41": 2.45}}, {"state": "the path's end", "is": "a minimum", "energy_eV": -1.67, "lengths_Å": {"Ge49–H85": 1.52, "Ge49–Ge41": 4.36}, "stiff_vibrations_per_cm": [2076, 2132, 2145, 2154, 2161], "bonded_neighbours_Å": {"Ge41": "Ge36 2.45, Ge56 2.45, Ge33 2.47", "Ge49": "H85 1.52, H81 1.52, H83 1.53, H73 1.53", "H85": "Ge49 1.52"}, "hirshfeld_charges_e": {"Ge41": 0.03, "Ge49": 0.23, "H85": -0.06}, "moments_muB": {"cell": 1.0, "Ge41": 0.47}, "gap_eV": {"r²SCAN+rVV10": 0.47, "HSE06-D3(BJ)": 0.79}, "dipole_e_Å": -0.02}, {"state": "the surface after the step", "is": "a minimum", "stiff_vibrations_per_cm": [2079], "bonded_neighbours_Å": {"Ge41": "Ge36 2.44, Ge56 2.45, Ge33 2.47"}, "hirshfeld_charges_e": {"Ge41": 0.02}, "moments_muB": {"cell": 1.0, "Ge41": 0.49}, "gap_eV": {"r²SCAN+rVV10": 0.48, "HSE06-D3(BJ)": 0.8}, "band_edges_from_the_vacuum_eV": {"r²SCAN+rVV10": {"highest_filled": -4.67, "lowest_empty": -4.19}, "HSE06-D3(BJ)": {"highest_filled": -4.84, "lowest_empty": -4.04}}, "dipole_e_Å": -0.03}, {"state": "the leaving gas", "is": "a molecule of GeH₄", "lengths_Å": {"Ge49–H85": 1.52}, "stiff_vibrations_per_cm": [2157, 2172, 2173, 2174], "bonded_neighbours_Å": {"Ge49": "H85 1.52, H81 1.52, H73 1.52, H83 1.52", "H85": "Ge49 1.52"}, "hirshfeld_charges_e": {"Ge49": 0.25, "H85": -0.06}, "homo_lumo_gap_eV": {"r²SCAN+rVV10": 8.41, "HSE06-D3(BJ)": 8.65}}]}, "structures": {"about": "Positions in Å of the reacting groups and the atoms that hold them, with the vacuum along +z. The minima and saddles are r²SCAN+rVV10's. The slab is periodic in its plane, so two bonded atoms may be printed a cell apart.", "the path's start": "Ge33 2.77 5.63 12.69; Ge36 5.71 2.94 12.61; Ge41 4.17 4.18 14.11; Ge49 4.49 5.56 16.11; Ge56 3.28 2.22 15.25; H73 3.16 5.34 16.85; H81 5.63 5.09 17.02; H83 4.62 7.06 15.84; H85 4.36 5.26 19.34", "the path's end": "Ge33 2.82 5.65 12.73; Ge36 5.69 2.88 12.53; Ge41 4.31 4.20 14.06; Ge49 5.02 6.88 17.43; Ge56 3.37 2.30 15.29; H73 3.98 6.13 16.61; H81 6.24 5.99 17.66; H83 5.45 8.13 16.67; H85 4.42 7.29 18.77"}, "run_times": ["search for the lowest product with the learned potential PET-MAD and D3(BJ), 3 runs (82 to 85 atoms): 73 to 260 s each on 16 vCPUs (AMD EPYC).", "r²SCAN+rVV10 relaxation in VASP, with the learned potential PET-MAD choosing the steps, 2 runs (80 to 82 atoms): 641 to 1,870 s each on 16 vCPUs (AMD EPYC).", "r²SCAN+rVV10 single point in VASP, after a rough start in RPBE, 11 runs (80 to 85 atoms): 233 to 1,246 s each on 32 vCPUs (AMD EPYC, Intel Xeon).", "r²SCAN+rVV10 relaxation of a molecule in VASP, with the learned potential PET-MAD choosing the steps, 4 runs (1 to 5 atoms): 75 to 120 s each on 8 vCPUs (AMD EPYC).", "r²SCAN+rVV10 single point of a molecule in VASP, after a rough start in RPBE, 4 runs (1 to 5 atoms): 89 to 146 s each on 8 vCPUs (AMD EPYC).", "r²SCAN+rVV10 relaxation in VASP, with the learned potential PET-MAD choosing the steps, 7 runs (80 to 85 atoms): 304 to 2,213 s each on 32 vCPUs (AMD EPYC, Intel Xeon).", "relaxations with the learned potential PET-MAD and D3(BJ) (84 atoms): 163 s on 8 vCPUs (AMD EPYC).", "search for the step's paths with the learned potential PET-MAD and D3(BJ) (85 atoms): 638 s on 16 vCPUs (AMD EPYC).", "starts for a second search with the learned potential PET-MAD and D3(BJ) (85 atoms): 143 s on 8 vCPUs (AMD EPYC).", "searches for saddles and their ends with a learned potential, and not DFT (85 atoms): 14 s on one shared H100.", "single points on a second search's paths with the learned potential PET-MAD and D3(BJ) (85 atoms): 59 s on 4 vCPUs (AMD EPYC).", "r²SCAN+rVV10 search for saddles and their ends in VASP, with the learned potential PET-MAD choosing the steps (85 atoms): 5,108 s on 32 vCPUs (AMD EPYC).", "first guesses at the step's saddles with the learned potential PET-MAD and D3(BJ) (85 atoms): 241 s on 16 vCPUs (AMD EPYC).", "relaxations with a learned potential, and not DFT (80 atoms): 5 s on one shared H100.", "checks of the proposed structures with the learned potential PET-MAD and D3(BJ) (85 atoms): 24 s on 8 vCPUs (AMD EPYC).", "rev-vdW-DF2 single point of a molecule in VASP, after a rough start in RPBE, 2 runs (1 to 5 atoms): 46 to 72 s each on 8 vCPUs (AMD EPYC).", "RPBE single point of a molecule in VASP, after a rough start in RPBE, 2 runs (1 to 5 atoms): 24 to 32 s each on 8 vCPUs (AMD EPYC, Intel Xeon).", "HSE06-D3(BJ) single point of a molecule in VASP, after a rough start in RPBE, 2 runs (1 to 5 atoms): 34 to 55 s each on 8 vCPUs (AMD EPYC).", "rev-vdW-DF2 single point in VASP, after a rough start in RPBE (84 atoms): 288 s on 16 vCPUs (AMD EPYC).", "RPBE single point in VASP, after a rough start in RPBE (84 atoms): 251 s on 16 vCPUs (AMD EPYC).", "HSE06-D3(BJ) single point in VASP, after a rough start in RPBE, 3 runs (80 to 85 atoms): 588 to 1,107 s each on 32 vCPUs (AMD EPYC, Intel Xeon).", "rev-vdW-DF2 single point in VASP, after a rough start in RPBE, 2 runs (80 to 85 atoms): 261 to 262 s each on 32 vCPUs (AMD EPYC).", "RPBE single point in VASP, after a rough start in RPBE, 2 runs (80 to 85 atoms): 206 to 223 s each on 32 vCPUs (AMD EPYC).", "r²SCAN+rVV10 force constants by finite differences in VASP, 3 runs (80 to 85 atoms): 3,426 to 6,922 s each on 32 vCPUs (AMD EPYC).", "r²SCAN+rVV10 force constants by finite differences in VASP, 2 runs (1 to 5 atoms): 307 to 839 s each on 8 vCPUs (AMD EPYC)."]}